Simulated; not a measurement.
{"formula": "CaSbAs", "space_group": "Cmcm", "property": "electric field gradients and quadrupole couplings", "method": {"name": "r²SCAN+rVV10", "program": "dft", "known_error": "In our tests on 74 crystals, 83 quadrupole couplings of various elements lay typically 10% from the measured ones, and within 25% four times in five, though small ones can be far off."}, "notes": ["The gradients are for atoms at rest. Vzz is the tensor's principal value of largest size. A coupling is the size of eQVzz/h, for the isotope's tabulated quadrupole moment Q (Stone, IAEA, INDC(NDS)-0833, 2021).", "Spin–orbit coupling is left out, which can move the gradients at and beside Sb. In our tests it moved some heavy elements' by next to nothing, and Bi's in Bi₂Se₃ by over half."], "caution": "Some of these results are doubtful; see the notes after them.", "structure": {"cell": {"a": 4.306, "b": 16.96, "c": 4.191}, "sites": [["Ca", "4c", 0, 0.0974, 0.25], ["Sb", "4c", 0, 0.7435, 0.25], ["As", "4c", 0, 0.4573, 0.25]], "relaxed_in": "r²SCAN+rVV10", "starting_structure": "a calculated one from the Alexandria database"}, "values": {"sites": {"Ca": {"Vzz_1e21_V_per_m2": -0.34, "asymmetry": 0.57, "isotope": "43Ca", "quadrupole_coupling_size_MHz": 0.331, "highest_NQR_line_MHz": 0.068}, "Sb": {"Vzz_1e21_V_per_m2": -37.9, "asymmetry": 0.01, "isotope": "121Sb", "quadrupole_coupling_size_MHz": 498, "highest_NQR_line_MHz": 149}, "As": {"Vzz_1e21_V_per_m2": 22.5, "asymmetry": 0.92, "Vzz_axis": "along c", "isotope": "75As", "quadrupole_coupling_size_MHz": 169, "highest_NQR_line_MHz": 95.7}}}, "ground_state": {"method": "r²SCAN+rVV10", "program": "dft", "energy_above_hull_meV_per_atom": 60, "magnetic_order": "none"}, "notes_on_the_results": {"notes": ["By Löwdin's projections, As's p orbital along the axis of Vzz holds 0.95 electrons, and the two across it 1.33 each on average. These counts move charge from anions to cations, so they compare only between sites with like neighbours, and to about 0.03 electron. In our tests such counts followed large changes of a gradient, but not always those of about 10%.", "At Ca and Sb, a coarser mesh of k-points may change the gradient by up to a quarter, or by 0.04 × 10²¹ V/m² where it is small.", "Where the asymmetry is near 1, Vzz's sign and axis say little."]}, "run_times": {"this_property": ["r²SCAN+rVV10 single point with electric field gradients, 2 runs (6 atoms): 10 s (1,200 k-points) and 15 s (2,500 k-points) on 16 vCPUs (AMD EPYC).", "r²SCAN+rVV10 single point (6 atoms, 540 k-points): 23 s on 4 vCPUs (AMD EPYC).", "Together these used 8.2 vCPU-minutes."]}}